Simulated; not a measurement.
{"formula": "CaTiSiO5", "space_group": "C2/c", "property": "Bader charges", "method": {"name": "r²SCAN, with Bader's analysis of the density", "program": "our DFT code", "known_error": "In our tests on over 100 crystals, our DFT code's and VASP's mean charges of an element differed by 0.01 e in the median, and by about 0.3 e at most, in perchlorates, where our DFT code's match a calculation with all the electrons."}, "notes": ["Sites are numbered by element in the order of the structure's list, and are given only where an element's atoms differ by 0.05 e or more.", "A Bader charge is not an oxidation state: in a salt it's usually smaller, and in an alloy it also counts how the atoms share the space.", "Our own script averages the atoms' charges, and gives any maximum of the density on a bond between two like atoms of a non-metal or metalloid to those atoms.", "The remaining notes are on the crystal's structure and ground state.", "A measured crystal that otherwise matches it is reported with a distortion to a lower symmetry, which the calculated one lacks.", "In a wide-gap oxide of Ti, V, Nb, Ta, Mo or W, the gap in r²SCAN is typically 0 to 15% below the measured edge of absorption, by our tests."], "structure": {"cell": {"a": 6.574, "b": 8.697, "c": 7.038, "beta": 113.81}, "sites": [["Ca", "4e", 0, 0.3296, 0.25], ["Ti", "4a", 0, 0, 0], ["Si", "4e", 0, 0.681, 0.25], ["O", "4e", 0, 0.0702, 0.25], ["O", "8f", 0.1012, 0.2125, 0.6169], ["O", "8f", 0.1853, 0.4352, 0.9101]], "relaxed_in": "r²SCAN", "starting_structure": "a calculated one from the Materials Project"}, "values": {"mean_charges_e": {"Ca": 1.64, "Ti": 2.4, "Si": 3.31, "O": -1.47}, "charges_of_unlike_sites_e": {"O1": -1.2, "O2": -1.55, "O3": -1.53}, "mean_basin_volumes_Å3": {"Ca": 11.9, "Ti": 6.7, "Si": 2.8, "O": 14.1}}, "ground_state": {"method": "r²SCAN", "program": "our DFT code", "energy_above_hull_meV_per_atom": 0, "magnetic_order": "none"}, "run_times": {"this_property": ["Our DFT code, r²SCAN single point with Bader charges (16 atoms, 245 k-points): 9 s on 16 vCPUs (AMD EPYC)."]}}